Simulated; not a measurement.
{"formula": "La2Pd2O5", "space_group": "P4_2/m", "property": "point defect", "of": {"defect": "Hf on La's site"}, "method": {"name": "r²SCAN supercell at one k-point, searched from several starting structures in PBEsol, corrected for its size, and set against HSE06's band edges", "program": "VASP 6.6.1, with our DFT code for the band edges and the permittivity, and pydefect 0.10.1 for the correction", "known_error": "Twenty donors' levels were 0.15 eV from measured ones on average, but the seven deeper than 0.1 eV were 0.4 off and the worst 1.4; formation energies were 0.5 eV off for Schottky and Frenkel pairs, nearly all in halides, and a like calculation of neutral oxygen vacancies was 0.8 eV off."}, "notes": ["Charges from +2 to −1 were calculated, in a supercell of 72 atoms whose images lie 11.0 Å apart. There, at one mean-value k-point, away from Γ, VASP relaxed twelve defect structures with PBEsol, and then, with r²SCAN, the best at each charge that the defect held. A relaxation stops, often at its first step in the second functional, once it is predicted to gain under 4 meV more in the first or 8 meV in the second, and that gain is counted. One that runs out of steps may have up to 50 meV left. The size correction (after Kumagai and Oba) uses a static permittivity of 17.4 to 18.0 by axis.", "O₂ is taken as no richer than at 1000 K and 1 bar, and all else is at 0 K.", "Only the nearest neighbours are listed, so longer bonds may be left out. In such a compound of Pd, HSE06's gap may be too wide as well as too narrow, and the levels' depths err with it. The edges' error also passes into the formation energies of charged states, and of those with a shallow or localised carrier.", "Spin–orbit coupling is left out, though it is strong in the 5d shell of Hf, so any level or spin that involves that shell is less sure.", "The remaining notes are on the crystal's structure and ground state.", "In our tests on compounds of Rh, Ir, Pd, Pt or Au with oxygen or a halogen, the gap in r²SCAN was typically 30 to 50% narrower than HSE06's, which may itself be too wide."], "caution": "Some of these results are doubtful; see the notes after them.", "values": {"host_band_gap_eV": 2.87, "stable_charges": [1, 0], "further_charges_may_be_stable": true, "transition_levels": [{"charges": "+1/0", "above_valence_band_eV": null, "below_conduction_band_eV": null}], "formation_energy_with_fermi_level_at_valence_band_top_eV": {"+1": 0.45, "0": null}, "formation_energy_with_fermi_level_in_mid_gap_eV": 1.89, "growth_for_these_energies": {"favours_the_defect": "most", "chemical_potentials_from_elements_at_0_K_eV": {"Hf": -9.19, "La": -7.88}, "in_equilibrium_with": ["elemental Pd", "solid PdO from the Materials Project", "solid La₂Hf₂O₇ from the Materials Project"]}, "unpaired_electrons": {"+1": 0, "0": 1}}, "structure": {"cell": {"a": 6.711, "c": 5.625}, "sites": [["La", "4j", 0.1078, 0.2632, 0], ["Pd", "4j", 0.4052, 0.6898, 0], ["O", "2e", 0, 0, 0.25], ["O", "8k", 0.2018, 0.5944, 0.2423]], "relaxed_in": "r²SCAN", "starting_structure": "a measured one from the Crystallography Open Database"}, "ground_state": {"method": "r²SCAN", "program": "our DFT code", "energy_above_hull_meV_per_atom": 0, "magnetic_order": "none"}, "notes_on_the_results": {"notes": ["Aligned by the mean electrostatic potential, HSE06's valence-band top lies 0.78 eV below r²SCAN's, and its conduction-band bottom 0.64 eV above r²SCAN's, whose gap is 1.45 eV with the supercell's settings. Unless it is said below, a deep level stays put while those edges move, so its depth changes by that edge's shift.", "It isn't known whether the defect can turn negative.", "At a charge of +1, it has 8 O at 2.01 to 2.69 Å, where La had 8 O at 2.37 to 2.68 Å. At a charge of 0 the defect has the localised electron. 49% of its orbital is on one Pd, with 30% in all on four O nearby. The Pd's 4 bonds to O, of 2.03 to 2.07 Å, lengthen by 0.12 Å.", "The following capture's numbers are only for information, and aren't settled, since the energy of one of its two charges isn't. At a charge of 0 the defect can capture a hole from the valence-band top, which frees 2.56 eV. The atoms then move, by 3.6 amu^½ Å in mass-weighted distance, and give 0.58 eV to phonons, so the emission peaks at 1.98 eV. Of that relaxation, 0.14 eV is the correction for the cell's size, mostly for the ions' polarisation beyond it. The motion and its forces are only those within the cell. By the forces that set off that motion, the phonons' mean energy is 45 meV, and so the Huang–Rhys factor is 13. That makes the band 0.38 eV wide at half its height in the cold, and 0.45 eV at 300 K. The two states' parabolas cross 1.7 eV up, which is the classical barrier to capture without light. Any error in HSE06's gap passes into these energies.", "Where Hf has a partly filled d or f shell, its levels are less sure, since r²SCAN misplaces such a shell. At a charge of −1 the extra electrons spread widely from each of the search's usual starting structures that settled in PBEsol, whose conduction band lies too low. So four distorted starting structures were relaxed again at a k-point where that band lies 0.09 eV higher. None gave a settled structure with those electrons localised in the gap. A DX centre isn't ruled out.", "At a charge of 0 the electron is loosely trapped. In our tests such ones came out up to 1.1 eV deeper than in HSE06, so that charge's energy and levels aren't settled.", "These numbers aren't settled, and are only for information. With the Fermi level at the valence-band top, the formation energy came out at 3.01 eV at a charge of 0. A localised carrier's energy is from an orbital of the distorted cell without it, and moves with its band edge from r²SCAN to HSE06. Counted from the valence-band top, the runs put the level (+1/0) at 2.56 eV."]}, "run_times": {"this_property": ["Our DFT code, r²SCAN single point (18 atoms, 36 k-points): 9 s on 4 vCPUs (AMD EPYC).", "Our DFT code, HSE06 single point with band energies (18 atoms, 54 k-points, bands at 2 k-points): 1.9 min on 16 vCPUs (AMD EPYC).", "Our DFT code, r²SCAN single point with band energies (18 atoms, 90 k-points, bands at 4 k-points): 11 s on 4 vCPUs (AMD EPYC).", "Our DFT code, r²SCAN DFPT Γ-point phonons, permittivity and Born charges with their ground state (18 atoms, 54 k-points, further k-points of its own for the field's response): 55 s on 16 vCPUs (AMD EPYC).", "pydefect, finite-size charge corrections, 19 runs: 2 to 4 s each on 4 vCPUs, summing to 46 s.", "Its runs, timed or not, include those on the perfect crystal, and any on an element, but not those behind its hull of competing phases."]}}